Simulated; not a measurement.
{"formula": "LaRh(BO3)2", "space_group": "R-3", "property": "spin–orbit splittings at the band edges", "method": {"name": "r²SCAN with spin–orbit coupling", "program": "dft", "known_error": "In our tests on 11 semiconductors with no atom heavier than tellurium, r²SCAN's split-off energies were typically 5% under the measured ones (in Carrier and Wei, arXiv:cond-mat/0403409), while its gaps are usually too narrow, and its spin splittings have had only one test against measurement (Sakano et al., arXiv:1205.3005)."}, "notes": ["The bands, and so the gap, were made self-consistent with spin–orbit coupling, with no atom moved.", "The crystal has an inversion, which with time reversal keeps every level twofold, so no band's spins are split.", "Coordinates of k are in the reciprocal axes of the conventional cell.", "The remaining notes are on the crystal's structure and ground state.", "In our tests on compounds of Rh, Ir, Pd, Pt or Au with oxygen or a halogen, the gap in r²SCAN was typically 30 to 50% narrower than HSE06's, which may itself be too wide."], "structure": {"cell": {"a": 4.892, "c": 16.406}, "sites": [["La", "3a", 0, 0, 0], ["Rh", "3b", 0, 0, 0.5], ["B", "6c", 0, 0, 0.2349], ["O", "18f", 0.0381, 0.2979, 0.2398]], "relaxed_in": "r²SCAN", "starting_structure": "a calculated one from the Alexandria database"}, "values": {"r²SCAN_gap_without_the_coupling_eV": 2.23, "r²SCAN_gap_with_the_coupling_eV": 2.22, "valence_top_at": "zone-boundary point k = (0.5, 0, 0.5)", "conduction_bottom_at": "zone-boundary point k = (0, 0.5, 1)", "valence_spin_splitting_meV": 0, "valence_spin_splitting_coefficient_α_eV_Å": 0, "conduction_spin_splitting_meV": 0, "conduction_spin_splitting_coefficient_α_eV_Å": 0}, "ground_state": {"method": "r²SCAN", "program": "dft", "energy_above_hull_meV_per_atom": 43, "magnetic_order": "none"}, "notes_on_the_results": {"notes": ["Without the coupling, neither edge is a threefold level that lies clear of the other bands, so no split-off energy is given."]}, "run_times": {"this_property": ["r²SCAN+SOC single point with band energies (10 atoms, 81 k-points, with a search for the band edges over many further k-points): 8 s on 16 vCPUs (AMD EPYC)."]}}